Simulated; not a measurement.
{"material": "ScSn₂ on c-BN(001)", "family": "contacts to nitride semiconductors", "design": {"semiconductor": "c-BN", "face": "(001)", "contact": "ScSn2"}, "name": "ScSn₂ on c-BN(001)", "semiconductor": "c-BN", "semiconductor_face": "(001)", "contact": "ScSn2", "contact_structure": "relaxed from COD 2003934", "contact_space_group": "I4_1/amd", "spin": "none, so any magnetic order is left out", "terminating_element": null, "segregated_element": null, "method": "Periodic cells of alternating semiconductor and contact, each with two interfaces and its own orientation of the contact, which takes the strain. The learned potential PET-MAD chose each cell's endings and arrangement. Our DFT code then relaxed all but the semiconductor's middle in r²SCAN (PAW, 480 eV). A barrier joins r²SCAN's Fermi level to the bulk's HSE06 band edges through the electrostatic potential in that middle, with spin–orbit coupling in the valence edge. It and the interface energy are means of the cell's two interfaces. The interface energy is against the bulk semiconductor and the strained contact, whose strain energy is the learned potential's, at the chemical potentials given, which are in the middle of any range that is left free, and against the pure element for any added atoms. That with no reservoir has each cell at the potentials that favour it least, of those that the two crystals allow. A relaxation has settled once its forces are under 0.12 eV/Å and the next step promises under 0.03 eV, or once they are under 0.35 eV/Å and two steps have gained under 0.03 eV.", "check_against_measurements": {"summary": "This method failed its comparison with measurements on such contacts. Against published electron barriers of 13 contacts on GaN and AlN, it was 1.16 eV off (root mean square), though studies of n-type and p-type layers differ by more than that among themselves. Within one study, the difference between two contacts was 1.00 eV off, which is worse than the 0.42 eV of predicting none. AlGaN₂, BN, most compounds and interface energies are unchecked. That comparison came before the search was made to favour stoichiometric faces, and a rerun of most of its cases was still worse than predicting none. The calculated gaps of GaN and AlN are 3.15 and 5.61 eV, against a measured 3.43 (Liu et al., MRS Proceedings) and 6.02 (Physical Review B 82, 075208, 2010). So these values are this method's, and aren't known to be a real contact's.", "properties": {}}, "notes": ["with one cell, the barrier is that of the arrangement found, and another search could give a different one", "every interface is clean and at 0 K; the search lets the outer 3 to 4 Å of each crystal mix, which for a reactive metal can take up most or all of the contact, as that may be only 11 Å thick", "the search is short and can miss the lowest arrangement, and the barriers have no image lowering or band bending", "the k-mesh is shifted to leave out the zone's centre, so states at a band's very edge aren't sampled; a negative barrier means that the Fermi level lies in the band, and its size is rough", "VASP supplied the band edges' small steps from the k-mesh to the true extrema, and the spin–orbit shift", "in choosing the cells, any more or less N than a stoichiometric face has was priced at whichever end of the semiconductor's range of chemical potentials favours it least"], "electron_barrier_eV": 2.52, "hole_barrier_eV": 3.26, "hse06_band_gap_eV": 5.78, "interface_energy_J_per_m2": 3.12, "interface_energy_with_no_reservoir_J_per_m2": 4.08, "values_are": "means over the cells", "cells_without_a_result": 0, "barrier_standard_error_eV": 0.27, "barrier_standard_error_is": "from the 0.27 eV by which such a contact's cells usually scatter", "chemical_potentials_against_the_elements_eV": {"B": -1.32, "N": -1.32, "Sc": -0.85, "Sn": -0.43}, "cells": [{"contact_face": "(001)", "contact_strains_percent": [-4.7, -4.7], "area_angstrom2": 32.6, "formula": "B45N46Sc13Sn20", "electron_barrier_eV": 2.52, "hole_barrier_eV": 3.26, "interface_energy_J_per_m2": 3.12, "rough_electron_barriers_at_the_semiconductors_upper_and_lower_faces_from_the_field_in_its_middle_eV": [2.35, 2.68], "k_mesh": [6, 6, 1], "largest_force_eV_per_angstrom": 0.326, "relaxation_settled": true, "thickest_mixed_layer_angstrom": 0.0, "contact_atoms": 33, "contact_atoms_over_3.6_angstrom_from_the_semiconductors": 28, "structure_from_the_learned_potential": {"lattice_angstrom": [[2.555, 5.11, 0.0], [-5.11, 2.555, 0.0], [0.1, 2.873, 40.404]], "species": ["Sn", "Sn", "Sn", "Sn", "Sc", "Sc", "Sc", "N", "N", "N", "B", "B", "B", "B", "B", "N", "N", "N", "N", "N", "B", "B", "B", "B", "B", "N", "N", "N", "N", "N", "B", "B", "B", "B", "B", "N", "N", "N", "N", "N", "B", "B", "B", "B", "B", "N", "N", "N", "N", "N", "B", "B", "B", "B", "B", "N", "N", "N", "N", "N", "B", "B", "B", "B", "B", "N", "N", "N", "N", "N", "B", "B", "B", "B", "B", "N", "N", "N", "N", "N", "B", "B", "B", "B", "B", "N", "N", "N", "N", "N", "B", "B", "B", "B", "B", "N", "N", "N", "Sc", "Sc", "Sn", "Sn", "Sn", "Sn", "Sc", "Sc", "Sn", "Sn", "Sn", "Sn", "Sc", "Sc", "Sn", "Sn", "Sn", "Sn", "Sc", "Sc", "Sn", "Sn", "Sn", "Sn", "Sc", "Sc"], "cartesian_positions_angstrom": [[-3.581, 2.744, -12.08], [0.125, 4.126, -12.038], [-1.014, 1.516, -11.945], [-2.487, 5.394, -11.569], [-0.238, 5.978, -9.605], [-1.476, 3.424, -9.394], [0.352, 0.893, -9.351], [-3.125, 2.648, -8.483], [1.284, 5.161, -8.164], [-1.296, 5.057, -8.089], [0.012, 5.095, -7.234], [-2.302, 2.587, -7.206], [-0.409, 2.558, -7.181], [2.259, 5.103, -7.1], [-2.293, 5.11, -7.08], [-0.013, 1.266, -6.353], [-2.577, 6.387, -6.346], [-0.012, 3.811, -6.314], [-2.572, 3.877, -6.296], [-2.545, 1.284, -6.301], [-3.85, 3.843, -5.42], [1.238, 3.803, -5.397], [-1.253, 6.415, -5.397], [-1.317, 1.271, -5.372], [-1.275, 3.849, -5.368], [1.264, 5.096, -4.515], [-3.84, 2.568, -4.526], [-1.283, 2.56, -4.511], [-3.841, 5.106, -4.516], [-1.273, 5.125, -4.508], [-0.006, 5.109, -3.592], [-2.562, 2.559, -3.597], [-2.557, 5.107, -3.6], [-0.011, 0.002, -3.605], [-0.006, 2.555, -3.596], [0.0, 6.387, -2.71], [-2.555, 3.832, -2.71], [-2.555, 6.387, -2.71], [0.0, 1.278, -2.71], [0.0, 3.832, -2.71], [1.278, 3.832, -1.807], [-1.278, 1.278, -1.807], [-1.278, 3.832, -1.807], [-1.278, 6.387, -1.807], [-3.832, 3.832, -1.807], [1.278, 5.11, -0.903], [-1.278, 2.555, -0.903], [-1.278, 5.11, -0.903], [-3.832, 2.555, -0.903], [-3.832, 5.11, -0.903], [-2.555, 5.11, 0.0], [0.0, 0.0, 0.0], [0.0, 2.555, 0.0], [0.0, 5.11, 0.0], [-2.555, 2.555, 0.0], [-2.555, 6.387, 0.903], [0.0, 1.278, 0.903], [0.0, 3.832, 0.903], [0.0, 6.387, 0.903], [-2.555, 3.832, 0.903], [-1.278, 3.832, 1.807], [-1.278, 6.387, 1.807], [-3.832, 3.832, 1.807], [1.278, 3.832, 1.807], [-1.278, 1.278, 1.807], [-1.278, 5.11, 2.71], [-3.832, 2.555, 2.71], [-3.832, 5.11, 2.71], [1.278, 5.11, 2.71], [-1.278, 2.555, 2.71], [0.003, 2.563, 3.596], [0.004, 5.109, 3.611], [-2.555, 2.548, 3.604], [-2.556, 5.102, 3.601], [-0.001, -0.007, 3.596], [-0.013, 1.29, 4.488], [-2.55, 3.822, 4.512], [-2.568, 6.377, 4.514], [0.013, 3.832, 4.53], [-0.013, 6.38, 4.526], [-3.854, 3.83, 5.349], [-1.283, 1.301, 5.396], [-1.248, 3.801, 5.396], [-1.312, 6.369, 5.4], [1.294, 3.835, 5.438], [-3.872, 2.548, 6.253], [-1.24, 2.556, 6.317], [1.279, 5.137, 6.332], [-1.317, 5.098, 6.352], [-3.8, 5.099, 6.361], [-2.564, 4.601, 7.022], [0.007, 0.282, 7.073], [-2.555, 2.636, 7.126], [-0.072, 5.148, 7.296], [0.039, 2.614, 7.405], [-2.682, 1.496, 8.148], [0.081, 3.92, 8.175], [0.092, 1.153, 8.209], [-3.264, 3.172, 9.328], [0.93, 5.325, 9.428], [-3.446, 5.542, 11.47], [-2.25, 1.815, 11.94], [-4.828, 3.028, 12.038], [-0.884, 4.322, 12.084], [-0.359, 2.374, 14.386], [-1.611, 6.249, 14.374], [0.927, 4.926, 15.014], [-2.897, 3.699, 15.008], [-4.811, 3.037, 17.097], [-0.984, 4.312, 17.1], [-2.258, 1.756, 17.747], [-3.535, 5.593, 17.758], [0.938, 4.95, 20.171], [-2.897, 3.673, 20.169], [-0.342, 2.395, 20.164], [-1.617, 6.226, 20.171], [-4.812, 3.033, 22.579], [-0.975, 4.307, 22.589], [-2.256, 1.755, 23.241], [-3.532, 5.583, 23.234], [0.94, 4.942, 25.294], [-2.916, 3.659, 25.311], [-0.356, 2.38, 26.071], [-1.618, 6.209, 25.998]]}, "structure_relaxed_in_r2scan": {"lattice_angstrom": [[2.555, 5.11, 0.0], [-5.11, 2.555, 0.0], [-0.017, 2.896, 40.374]], "species": ["Sn", "Sn", "Sn", "Sn", "Sc", "Sc", "Sc", "N", "N", "N", "B", "B", "B", "B", "B", "N", "N", "N", "N", "N", "B", "B", "B", "B", "B", "N", "N", "N", "N", "N", "B", "B", "B", "B", "B", "N", "N", "N", "N", "N", "B", "B", "B", "B", "B", "N", "N", "N", "N", "N", "B", "B", "B", "B", "B", "N", "N", "N", "N", "N", "B", "B", "B", "B", "B", "N", "N", "N", "N", "N", "B", "B", "B", "B", "B", "N", "N", "N", "N", "N", "B", "B", "B", "B", "B", "N", "N", "N", "N", "N", "B", "B", "B", "B", "B", "N", "N", "N", "Sc", "Sc", "Sn", "Sn", "Sn", "Sn", "Sc", "Sc", "Sn", "Sn", "Sn", "Sn", "Sc", "Sc", "Sn", "Sn", "Sn", "Sn", "Sc", "Sc", "Sn", "Sn", "Sn", "Sn", "Sc", "Sc"], "cartesian_positions_angstrom": [[-3.586, 2.644, -12.021], [0.236, 3.98, -11.963], [-1.001, 1.421, -11.945], [-2.387, 5.222, -11.709], [-0.261, 5.948, -9.603], [-1.466, 3.368, -9.354], [0.415, 1.036, -9.292], [-3.148, 2.646, -8.442], [1.318, 5.185, -8.187], [-1.282, 5.058, -8.078], [0.031, 5.098, -7.251], [-2.302, 2.57, -7.194], [-0.349, 2.566, -7.258], [2.287, 5.099, -7.128], [-2.308, 5.1, -7.097], [-0.011, 1.262, -6.361], [-2.568, 6.384, -6.349], [-0.003, 3.823, -6.325], [-2.555, 3.859, -6.301], [-2.539, 1.28, -6.299], [-3.839, 3.837, -5.45], [1.243, 3.796, -5.421], [-1.253, 6.416, -5.417], [-1.294, 1.267, -5.402], [-1.262, 3.847, -5.397], [1.265, 5.095, -4.513], [-3.843, 2.568, -4.517], [-1.279, 2.556, -4.507], [-3.845, 5.098, -4.515], [-1.28, 5.123, -4.506], [-0.005, 5.111, -3.607], [-2.559, 2.558, -3.613], [-2.562, 5.112, -3.613], [-0.013, -0.004, -3.616], [-0.007, 2.552, -3.61], [0.0, 6.387, -2.71], [-2.555, 3.832, -2.71], [-2.555, 6.387, -2.71], [0.0, 1.278, -2.71], [0.0, 3.832, -2.71], [1.278, 3.832, -1.807], [-1.278, 1.278, -1.807], [-1.278, 3.832, -1.807], [-1.278, 6.387, -1.807], [-3.832, 3.832, -1.807], [1.278, 5.11, -0.903], [-1.278, 2.555, -0.903], [-1.278, 5.11, -0.903], [-3.832, 2.555, -0.903], [-3.832, 5.11, -0.903], [-2.555, 5.11, 0.0], [0.0, 0.0, 0.0], [0.0, 2.555, 0.0], [0.0, 5.11, 0.0], [-2.555, 2.555, 0.0], [-2.555, 6.387, 0.903], [0.0, 1.278, 0.903], [0.0, 3.832, 0.903], [0.0, 6.387, 0.903], [-2.555, 3.832, 0.903], [-1.278, 3.832, 1.807], [-1.278, 6.387, 1.807], [-3.832, 3.832, 1.807], [1.278, 3.832, 1.807], [-1.278, 1.278, 1.807], [-1.278, 5.11, 2.71], [-3.832, 2.555, 2.71], [-3.832, 5.11, 2.71], [1.278, 5.11, 2.71], [-1.278, 2.555, 2.71], [0.002, 2.554, 3.608], [0.004, 5.112, 3.621], [-2.557, 2.551, 3.612], [-2.554, 5.101, 3.606], [-0.003, -0.008, 3.605], [-0.004, 1.282, 4.495], [-2.55, 3.827, 4.51], [-2.566, 6.374, 4.508], [0.014, 3.831, 4.523], [-0.004, 6.384, 4.525], [-3.848, 3.828, 5.372], [-1.275, 1.3, 5.423], [-1.243, 3.798, 5.418], [-1.311, 6.374, 5.412], [1.296, 3.831, 5.452], [-3.866, 2.547, 6.264], [-1.255, 2.557, 6.332], [1.281, 5.134, 6.331], [-1.303, 5.1, 6.349], [-3.802, 5.094, 6.358], [-2.558, 4.633, 7.03], [0.011, 0.293, 7.083], [-2.561, 2.603, 7.145], [-0.058, 5.133, 7.304], [0.032, 2.602, 7.433], [-2.692, 1.496, 8.17], [0.095, 3.911, 8.174], [0.09, 1.16, 8.202], [-3.227, 3.242, 9.368], [0.894, 5.317, 9.464], [-3.609, 5.532, 11.758], [-2.353, 1.744, 11.964], [-4.912, 2.989, 11.908], [-1.052, 4.276, 11.806], [-0.425, 2.349, 14.291], [-1.713, 6.201, 14.274], [0.843, 4.905, 15.01], [-2.976, 3.648, 15.008], [-4.895, 2.998, 17.035], [-1.067, 4.279, 17.051], [-2.34, 1.722, 17.789], [-3.62, 5.557, 17.787], [0.857, 4.922, 20.144], [-2.975, 3.638, 20.144], [-0.416, 2.366, 20.173], [-1.702, 6.195, 20.178], [-4.894, 3.004, 22.523], [-1.05, 4.277, 22.52], [-2.338, 1.728, 23.248], [-3.606, 5.553, 23.245], [0.856, 4.912, 25.25], [-2.971, 3.644, 25.269], [-0.422, 2.341, 26.056], [-1.69, 6.216, 26.066]]}}], "notes_on_the_results": {"notes": ["the search could add or remove atoms at the chemical potentials given, as if from a reservoir, and the interface energy includes what that gained; had the two crystals been their only source, with pure elements left over, the same cells would give 4.08 J/m², or less if those elements reacted in turn"]}, "run_times": ["structure search with the learned potential PET-MAD (124 atoms): 978 s on 16 vCPUs (AMD EPYC).", "r²SCAN relaxation in our DFT code (124 atoms): 148 s on 16 vCPUs (Intel Xeon).", "r²SCAN single point in our DFT code (124 atoms): 1,069 s on 16 vCPUs (Intel Xeon)."]}